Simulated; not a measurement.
{"series": "W(CO)3* → W(CO)2* + CO*, on the clean faces of conductors", "what_changes": "the face", "about": "These values are gathered from the members' own records, and the series may have further members that aren't given here. A pair of members is compared in the methods that have both. The methods disagree on it if two put it in opposite orders, each by more than any stated margin, and it's otherwise too close to tell if one is within that margin. Signs are counted likewise. A percentage is null where the mean size is within the margin. Agreement between methods doesn't show that they're right.", "quantities": [{"quantity": "the reaction's energy, in eV", "methods_and_checks": ["Plane-wave PAW DFT. rev-vdW-DF2 made the structures and vibrations, from starts that learned potentials proposed, and r²SCAN+rVV10, optB88-vdW and RPBE are single points on those structures. optB88-vdW is close kin to rev-vdW-DF2, so their agreement shows little, and RPBE has no dispersion, so it binds large fragments too weakly. A star marks what is adsorbed. Each fragment is alone in its cell on a clean face, where a film that grows is crowded and rough. Energies are electronic, with no zero-point energy unless they say so. Against 9 binding energies of H, O and small molecules on Ru, Rh and Ir, derived from measurements, the mean absolute error was 0.33 eV (29% of the mean size) in rev-vdW-DF2, 0.49 (43%) in r²SCAN+rVV10, 0.33 (29%) in optB88-vdW and 0.29 (25%) in RPBE. In rev-vdW-DF2, all of them were too strong. RPBE's error is mostly that of NH₃ and two alkanes, which it binds too weakly or not at all. In rev-vdW-DF2, 7 differences between them of over 0.2 eV (0.61 on average) were 25% off, and 100% had the right sign. So rev-vdW-DF2 missed our pass mark (0.2 eV and 25%, with differences under 50% off and 85% right in sign). Trends between faces are barely tested. No measured case had a halogen, a precursor or a large ligand, or was on Mo or a compound. In all 26 whole reactions that were checked against tabulated enthalpies (of metal halides, carbonyls and RuO₄), all four methods put the way from the gaseous precursor to the film too far uphill, by a mean 1.6 to 1.9 eV a molecule (47% to 57% of the mean size). Their spread doesn't show this error, and how it's shared among the steps is unknown."], "members": [{"member": "W(110)", "r²SCAN+rVV10": -0.17, "optB88-vdW": -0.08, "RPBE": -0.16}, {"member": "tetragonal WSi₂(112)", "rev-vdW-DF2": 0.47, "r²SCAN+rVV10": 0.54, "optB88-vdW": 0.45, "RPBE": 0.47}]}, {"quantity": "the barrier, as the rise from the reactants to the highest of them, the top and the products, in eV", "methods_and_checks": ["Plane-wave PAW DFT. rev-vdW-DF2 made the structures and vibrations, from starts that learned potentials proposed, and r²SCAN+rVV10, optB88-vdW and RPBE are single points on those structures. optB88-vdW is close kin to rev-vdW-DF2, so their agreement shows little, and RPBE has no dispersion, so it binds large fragments too weakly. A star marks what is adsorbed. Each fragment is alone in its cell on a clean face, where a film that grows is crowded and rough. Energies are electronic, with no zero-point energy unless they say so. Against 15 barriers of small molecules on Ru, Rh, Ir and NiAl, derived from measurements (three are those of functionals that match molecular beams, one of them RPBE), the mean absolute error was 0.41 eV (46% of the mean size) in rev-vdW-DF2, 0.50 (55%) in r²SCAN+rVV10, 0.35 (39%) in optB88-vdW and 0.16 (18%) in RPBE. On average rev-vdW-DF2 put the 7 from the gas 0.56 eV (77%) too low, the 5 splittings on the surface 0.29 eV (31%) too low and the 3 recombinations 0.28 eV (22%) too high. In rev-vdW-DF2, 29 differences between them of over 0.2 eV (0.87 on average) were 58% off, and 86% had the right sign. So rev-vdW-DF2 missed our pass mark (0.2 eV and 25%, with differences under 50% off and 85% right in sign). RPBE met it. Trends between faces are barely tested. No measured case had a halogen, a precursor or a large ligand, or was on Mo or a silicide. In all 26 whole reactions that were checked against tabulated enthalpies (of metal halides, carbonyls and RuO₄), all four methods put the way from the gaseous precursor to the film too far uphill, by a mean 1.6 to 1.9 eV a molecule (47% to 57% of the mean size). Their spread doesn't show this error, and how it's shared among the steps is unknown."], "members": [{"member": "W(110)", "note": "On the lowest proposed path DFT couldn't converge this step's saddle, so the barrier is only an estimate, which may be too high or too low.", "rev-vdW-DF2": 0.57, "r²SCAN+rVV10": 0.63, "optB88-vdW": 0.49, "RPBE": 0.38}, {"member": "tetragonal WSi₂(112)", "rev-vdW-DF2": 0.75, "r²SCAN+rVV10": 0.83, "optB88-vdW": 0.78, "RPBE": 0.87}], "agreement": {"margin": 0.05, "all methods but RPBE": {"on_each_member's_sign": {"agree": 2, "disagree": 0}, "on_each_pair's_order": {"agree": 1, "disagree": 0}}, "all methods": {"on_each_member's_sign": {"agree": 2, "disagree": 0}, "on_each_pair's_order": {"agree": 1, "disagree": 0}}, "r²SCAN+rVV10 against rev-vdW-DF2": {"on_each_member's_sign": {"agree": 2, "disagree": 0}, "on_each_pair's_order": {"agree": 1, "disagree": 0}, "mean_difference": 0.07, "mean_absolute_difference_as_percent_of_the_mean_size": 10.6, "mean_absolute_difference_in_changes_between_members_as_percent_of_their_mean_size": 11.1}, "optB88-vdW against rev-vdW-DF2": {"on_each_member's_sign": {"agree": 2, "disagree": 0}, "on_each_pair's_order": {"agree": 1, "disagree": 0}, "mean_difference": -0.025, "mean_absolute_difference_as_percent_of_the_mean_size": 8.3, "mean_absolute_difference_in_changes_between_members_as_percent_of_their_mean_size": 61.1}, "RPBE against rev-vdW-DF2": {"on_each_member's_sign": {"agree": 2, "disagree": 0}, "on_each_pair's_order": {"agree": 1, "disagree": 0}, "mean_difference": -0.035, "mean_absolute_difference_as_percent_of_the_mean_size": 23.5, "mean_absolute_difference_in_changes_between_members_as_percent_of_their_mean_size": 172.2}}}]}